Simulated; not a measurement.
{"formula": "C12H10Cl2N2Zn", "space_group": "P-1", "property": "spin–orbit splittings at the band edges", "method": {"name": "r²SCAN with spin–orbit coupling", "program": "dft", "known_error": "In our tests on 11 semiconductors with no atom heavier than tellurium, r²SCAN's split-off energies were typically 5% under the measured ones (in Carrier and Wei, arXiv:cond-mat/0403409), while its gaps are usually too narrow, and its spin splittings have had only one test against measurement (Sakano et al., arXiv:1205.3005)."}, "notes": ["The bands, and so the gap, were made self-consistent with spin–orbit coupling, with no atom moved.", "The crystal has an inversion, which with time reversal keeps every level twofold, so no band's spins are split.", "Coordinates of k are in the reciprocal axes of the conventional cell.", "The remaining notes are on the crystal's structure and ground state.", "In a crystal of molecules, the gap in r²SCAN+rVV10 was typically 35 to 45% narrower than by G₀W₀ in our tests."], "values": {"r²SCAN_gap_without_the_coupling_eV": 2.2, "r²SCAN_gap_with_the_coupling_eV": 2.2, "valence_top_at": "near k = (0.5, 0.33, −0.33)", "conduction_bottom_at": "Γ", "valence_spin_splitting_meV": 0, "valence_spin_splitting_coefficient_α_eV_Å": 0, "conduction_spin_splitting_meV": 0, "conduction_spin_splitting_coefficient_α_eV_Å": 0}, "structure": {"cell": {"a": 7.604, "b": 8.525, "c": 9.755, "alpha": 101.28, "beta": 101.26, "gamma": 98.56}, "sites": [["N", "2i", 0.1842, 0.0759, 0.3016], ["N", "2i", 0.2507, 0.9446, 0.0478], ["H", "2i", 0.1064, 0.5177, 0.3867], ["H", "2i", 0.1227, 0.3501, 0.5748], ["H", "2i", 0.1423, 0.3914, 0.1442], ["H", "2i", 0.1682, 0.067, 0.5083], ["H", "2i", 0.2205, 0.1633, 0.9865], ["H", "2i", 0.2753, 0.0539, 0.8025], ["H", "2i", 0.3297, 0.6582, 1.0133], ["H", "2i", 0.36, 0.8977, 0.5942], ["H", "2i", 0.4146, 0.5031, 0.8016], ["H", "2i", 0.4278, 0.6241, 0.591], ["Zn", "2i", 0.2184, 0.8456, 0.22], ["C", "2i", 0.1262, 0.393, 0.3633], ["C", "2i", 0.1344, 0.3016, 0.4665], ["C", "2i", 0.1477, 0.3239, 0.2278], ["C", "2i", 0.1615, 0.1422, 0.4304], ["C", "2i", 0.1798, 0.1657, 0.2015], ["C", "2i", 0.2187, 0.0907, 0.0665], ["C", "2i", 0.2955, 0.865, 0.9226], ["C", "2i", 0.3032, 0.933, 0.8036], ["C", "2i", 0.3358, 0.71, 0.9209], ["C", "2i", 0.3498, 0.8448, 0.6854], ["C", "2i", 0.383, 0.623, 0.8021], ["C", "2i", 0.3894, 0.6901, 0.6839], ["Cl", "2i", 0.0529, 0.3193, 0.8278], ["Cl", "2i", 0.4446, 0.7498, 0.3299]], "relaxed_in": "r²SCAN+rVV10", "starting_structure": "a measured one from the Crystallography Open Database"}, "ground_state": {"method": "r²SCAN+rVV10", "program": "dft", "energy_above_hull_meV_per_atom": 205, "magnetic_order": "none"}, "notes_on_the_results": {"notes": ["Without the coupling, neither edge is a threefold level that lies clear of the other bands, so no split-off energy is given."]}, "run_times": {"this_property": ["r²SCAN single point, 2 runs (54 atoms): 7 s (18 k-points) and 17 s (75 k-points) on 16 vCPUs (AMD EPYC).", "r²SCAN single point with band energies, 3 runs (54 atoms, 18 k-points): from 13 s (bands at 30 k-points) to 22 s (bands at 85 k-points) on 16 vCPUs (AMD EPYC), summing to 50 s.", "r²SCAN+SOC single point with band energies (54 atoms, 18 k-points, with a search for the band edges over many further k-points): 27 s on 16 vCPUs (AMD EPYC).", "Together these used 27 vCPU-minutes."]}}